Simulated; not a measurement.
{"formula": "CrPd6Sb", "space_group": "P4/mmm", "property": "Bader charges", "method": {"name": "r²SCAN, with Bader's analysis of the density", "program": "our DFT code", "known_error": "In our tests on over 100 crystals, our DFT code's and VASP's mean charges of an element differed by 0.01 e in the median, and by about 0.3 e at most, in perchlorates, where our DFT code's match a calculation with all the electrons."}, "notes": ["Sites are numbered by element in the order of the structure's list, and are given only where an element's atoms differ by 0.05 e or more.", "A Bader charge is not an oxidation state: in a salt it's usually smaller, and in an alloy it also counts how the atoms share the space.", "Our own script averages the atoms' charges, and gives any maximum of the density on a bond between two like atoms of a non-metal or metalloid to those atoms.", "Electrons between the atoms, as in an electride, count as an atom's unless the density has a maximum there.", "The values leave out spin–orbit coupling.", "The remaining notes are on the crystal's structure and ground state.", "r²SCAN puts the magnetic metals Cr, Fe and Co too low in energy beside many of their compounds, so one that has been made can seem unstable, most of all where that element is among its competing phases.", "r²SCAN can give a metal moments that are too large, or that the real one lacks, and can choose the wrong order."], "values": {"mean_charges_e": {"Cr": 1.0, "Pd": -0.28, "Sb": 0.68}, "charges_of_unlike_sites_e": {"Pd1": -0.33, "Pd2": -0.22, "Pd3": -0.28}, "mean_basin_volumes_Å3": {"Cr": 11.1, "Pd": 16.0, "Sb": 16.7}}, "structure": {"cell": {"a": 3.981, "c": 7.816}, "sites": [["Cr", "1a", 0, 0, 0], ["Pd", "1c", 0.5, 0.5, 0], ["Pd", "1d", 0.5, 0.5, 0.5], ["Pd", "4i", 0, 0.5, 0.2458], ["Sb", "1b", 0, 0, 0.5]], "relaxed_in": "r²SCAN", "starting_structure": "a calculated one from the Alexandria database"}, "ground_state": {"method": "r²SCAN", "program": "our DFT code", "energy_above_hull_meV_per_atom": 27, "magnetic_order": "antiferromagnetic"}, "run_times": {"this_property": ["Our DFT code, r²SCAN single point with Bader charges (16 atoms, 392 k-points, spin-polarised): 61 s on 16 vCPUs (AMD EPYC)."]}}